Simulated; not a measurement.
{"subject": "AlSb with Ge on 6.25% of the Al sites (1.1×10²¹ cm⁻³)", "series": ["Dopants on 6.25% of the Al sites of AlSb (1.1×10²¹ cm⁻³)", "Ge on Al in AlSb"], "host": {"name": "AlSb", "space_group": "F-43m", "conventional_vectors_ang": {"a": [6.158, 0.0, 0.0], "b": [0.0, 0.0, 6.158], "c": [0.0, -6.158, 0.0]}, "about": "Its lattice was relaxed beforehand in our DFT code, with r²SCAN+rVV10.", "conduction_edge_at": "0.88 of the way from Γ to X", "valence_edge_at": "Γ"}, "cell": {"about": "One neutral dopant in a periodic cell with the undoped lattice, so the dopants form an ordered array, all of them substitutional, with no pairs, clusters or compensating defects. It doesn't show whether so much can be dissolved, or how much of it would be active in a real sample. In particular, one neutral dopant can't form a negative DX centre by taking another's electron.", "formula": "Al15Sb16Ge", "nearest_dopants_apart_ang": 10.7, "vectors_ang": [[-6.158, 6.158, 6.158], [6.158, -6.158, 6.158], [6.158, 6.158, -6.158]]}, "structure": {"method": "r²SCAN in VASP 6.6.1 (our patched build), on a k-mesh of 3×3×3, through Γ, with our own optimiser. PBEsol first relaxed 6 starts with no symmetry in a cell of 64 atoms: the dopant on its site, with its neighbours moved out or in, with a bond broken in either of two ways, and shaken. r²SCAN then relaxed the lowest few there, each with the symmetry that it nearly had, and the best once more with no symmetry and a bond stretched. The lowest, and up to three others that might be lower at this concentration, were then relaxed in this cell. A form with less symmetry is taken only if it's lower by about 0.03 eV. In r²SCAN, a dopant whose valence differs from the replaced atom's began with a moment, and unless one is given lost it, or was lower without it. A hybrid's own relaxation, which wasn't run, might trap a carrier that this leaves free.", "site": "Al site, beside 4 Sb", "point_group": "-43m", "keeps_the_site's_symmetry": true, "dopant's_move_ang": 0.0, "bonds_ang": ["Sb 2.725", "Sb 2.725", "Sb 2.725", "Sb 2.725"], "the_replaced_atom's_bonds_ang": ["Sb 2.667", "Sb 2.667", "Sb 2.667", "Sb 2.667"], "atoms_near_the_dopant_ang": ["Ge 0.000 0.000 0.000", "Sb 1.573 -1.573 -1.573", "Sb -1.573 -1.573 1.573", "Sb -1.573 1.573 -1.573", "Sb 1.573 1.573 1.573"]}, "lattice_strain": {"method": "r²SCAN in VASP 6.6.1 (our patched build): the doped cell's stress, less the undoped cell's and corrected for the plane waves' cutoff and the forces left on its atoms, over the host's stiffness. This is the strain that would free the cell, to first order, averaged over the dopant's orientations. It includes the free carriers' own effect. The bands below are at the undoped lattice, and the gap's further change is the undoped host's under this strain, in r²SCAN.", "known_error": "Against measured lattices, for 17 dopants in Si, Ge, diamond, GaAs, GaSb and two oxides, the median error in the strain over the dopants' density was 0.25 Å³, or 9%, with every sign right, which passed our check. In those oxides, Nb's in SrTiO₃ was 1% too large, and Sn's in In₂O₃ 37% too small. It has no layered host.", "mean_linear_strain_percent": 0.145, "linear_strain_over_the_dopants'_density_ang3": 1.35, "gap's_further_change_eV": 0.006}, "bands": {"method": "Each method is a self-consistent run in VASP 6.6.1 (our patched build) on the structure above, with a Gaussian smearing of 0.08 eV and no spin–orbit coupling. Our own script unfolds its orbitals by projecting them on the host's Bloch states. A doped cell's band edge is where most of the weight of the host's edge state has gone, so the dopant's own states may lie in the gap beyond it. Where the dopant splits degenerate states, an edge or valley is the mean of those that fold onto one k-point of the cell. Changes are from the same cell with no dopant, and an edge's own shift is against the mean potential at the cores of the host's atoms beyond the dopant's neighbours. A share on an atom is that of the weight within all the atoms' spheres. Carriers count as free where over half of their orbital (or 35%, if that gives a whole number of them) lies on the host's few states nearest the edge, or nearly all on its nearest dozen, and the edge itself holds some. Two filled orbitals that share one such state evenly count as one. The plane waves reach 430 eV, with the PAW files Al_GW, Ge_d_GW and Sb_GW. Levels are from the doped cell's valence edge, and their ranges are over the k-points that were run. The dopant's own are the states with over a quarter of their weight on it, within the energies that were looked at. For these levels, an edge that isn't well defined is taken as the undoped cell's, aligned by the potential at the cores, or, in a cell with no free carriers or partly filled band, as its lowest empty level, if that is higher.", "known_error": "Which of a dopant's carriers are bound, and its own levels, weren't checked against measurements, and one dopant in a cell can't be a mixture of charge states. Mo on 6.25% of In₂O₃'s In sites has no free electrons here in HSE06, though measured Mo-doped films have 2 to 5×10²⁰ cm⁻³. In our tests on F in ZnO and Al in Si, a cutoff of 620 eV with finer grids moved the meta-GGAs' change of gap, Fermi level and mass by at most 1%. For Al in 54 atoms of Si, a finer k-mesh moved HSE06's by 3%, 1% and under 1%. The array's shape matters. For 147 dopants in two shapes of cell, scaled to one concentration, r²SCAN's change of gap differed by a median of 0.012 eV (28% of it), and for one in ten by over 0.04 eV, or more than its own size.", "HSE06, a screened hybrid": {"k_mesh": "2×2×2, shifted off Γ", "spin": "It was started with a moment, and the array's moments are all parallel. An edge's level is the two spins' mean.", "outcome": "The dopant mixes so strongly with the host's conduction band that its electrons are neither clearly free nor clearly bound, so they are given no number, Fermi level or mass.", "moment_bohr_magnetons": {"in_the_dopant's_sphere": 0.06, "in_its_neighbours'": 0.17}, "undoped_gap_eV": 1.738, "conduction_edge": {"note": "It isn't well defined, since the dopant spreads its weight over levels that lie well apart.", "split_in_the_minority_spin_between": [{"shift_eV": -0.386, "weight_percent": 25}, {"shift_eV": 0.055, "weight_percent": 73}]}, "valence_edge": {"shift_eV": -0.033, "weight_kept_percent": 99, "on_the_dopant_percent": 1.2, "minority_spin_over_majority_eV": 0.013}, "next_valleys": [{"band": "conduction", "at": "L", "from_the_edge_when_undoped_eV": 0.191, "change_eV": null}, {"band": "conduction", "at": "Γ", "from_the_edge_when_undoped_eV": 0.524, "change_eV": null}], "impurity_bands_in_the_gap": [{"spin": "majority", "range_at_its_few_k_points_eV": [0.8, 1.37], "on_the_dopant_percent": 21, "on_its_neighbours_percent": 48, "can_hold_electrons": 1}, {"spin": "minority", "range_at_its_few_k_points_eV": [1.01, 1.58], "on_the_dopant_percent": 20, "on_its_neighbours_percent": 45, "can_hold_electrons": 1}], "energies_looked_at_eV": [-1.2, 3.7], "notes": ["Its k-mesh is too coarse to give a wide band's mean level or filling, and may part one such band into several entries."]}, "r²SCAN, a meta-GGA": {"k_mesh": "6×6×6, shifted off Γ", "spin": "It was started with a moment, and the array's moments are all parallel. An edge's level is the two spins' mean.", "outcome": "It gives no free carriers to the host's bands. The Fermi level lies in a partly filled band of the dopant's own making.", "moment_bohr_magnetons": {"cell": 0.49, "in_the_dopant's_sphere": 0.06, "in_its_neighbours'": 0.18}, "undoped_gap_eV": 1.469, "conduction_edge": {"note": "It isn't well defined, since the dopant spreads its weight over levels that lie well apart.", "split_in_the_minority_spin_between": [{"shift_eV": -0.375, "weight_percent": 25}, {"shift_eV": 0.052, "weight_percent": 73}]}, "valence_edge": {"shift_eV": -0.033, "weight_kept_percent": 99, "on_the_dopant_percent": 1.2, "minority_spin_over_majority_eV": 0.012}, "next_valleys": [{"band": "conduction", "at": "L", "from_the_edge_when_undoped_eV": 0.229, "change_eV": null}, {"band": "conduction", "at": "Γ", "from_the_edge_when_undoped_eV": 0.626, "change_eV": null}], "impurity_bands_in_the_gap": [{"spin": "majority", "mean_eV": 1.11, "range_eV": [0.66, 1.23], "filled_percent": 75, "on_the_dopant_percent": 21, "on_its_neighbours_percent": 50, "can_hold_electrons": 1}, {"spin": "minority", "mean_eV": 1.23, "range_eV": [0.78, 1.37], "filled_percent": 25, "on_the_dopant_percent": 20, "on_its_neighbours_percent": 48, "can_hold_electrons": 1}], "energies_looked_at_eV": [-1.1, 3.3]}, "TASK, a meta-GGA made for band gaps": {"k_mesh": "6×6×6, shifted off Γ", "spin": "It was started with a moment, and the array's moments are all parallel. An edge's level is the two spins' mean.", "outcome": "It gives no free carriers.", "moment_bohr_magnetons": {"cell": 0.86, "in_the_dopant's_sphere": 0.13, "in_its_neighbours'": 0.34}, "undoped_gap_eV": 2.083, "gap_change_eV": 0.038, "conduction_edge": {"shift_eV": 0.01, "weight_kept_percent": 81, "on_the_dopant_percent": 6.9, "split_in_the_minority_spin_between": [{"shift_eV": -0.541, "weight_percent": 16}, {"shift_eV": 0.04, "weight_percent": 80}], "minority_spin_over_majority_eV": 0.06}, "valence_edge": {"shift_eV": -0.028, "weight_kept_percent": 99, "on_the_dopant_percent": 1.2, "minority_spin_over_majority_eV": 0.03}, "gap_between_the_cell's_filled_and_empty_bands_at_the_k_points_run_eV": -0.219, "next_valleys": [{"band": "conduction", "at": "L", "from_the_edge_when_undoped_eV": 0.373, "change_eV": null}, {"band": "conduction", "at": "Γ", "from_the_edge_when_undoped_eV": 0.956, "change_eV": null}], "impurity_bands_in_the_gap": [{"spin": "majority", "mean_eV": 1.36, "range_eV": [0.96, 1.47], "filled_percent": 93, "on_the_dopant_percent": 21, "on_its_neighbours_percent": 53, "can_hold_electrons": 1}, {"spin": "minority", "mean_eV": 1.65, "range_eV": [1.25, 1.77], "filled_percent": 7, "on_the_dopant_percent": 22, "on_its_neighbours_percent": 52, "can_hold_electrons": 1}], "energies_looked_at_eV": [-1.2, 3.8], "notes": ["The cell's own gap is negative, as its filled and empty bands overlap."]}, "LAK, a meta-GGA made for gaps and bonding": {"k_mesh": "6×6×6, shifted off Γ", "spin": "It was started with a moment, and the array's moments are all parallel. An edge's level is the two spins' mean.", "outcome": "It gives no free carriers.", "moment_bohr_magnetons": {"cell": 0.88, "in_the_dopant's_sphere": 0.12, "in_its_neighbours'": 0.34}, "undoped_gap_eV": 1.645, "conduction_edge": {"note": "It isn't well defined, since the dopant spreads its weight over levels that lie well apart.", "split_in_the_minority_spin_between": [{"shift_eV": -0.288, "weight_percent": 32}, {"shift_eV": 0.079, "weight_percent": 66}]}, "valence_edge": {"shift_eV": -0.033, "weight_kept_percent": 99, "on_the_dopant_percent": 1.3, "minority_spin_over_majority_eV": 0.025}, "gap_between_the_cell's_filled_and_empty_bands_at_the_k_points_run_eV": -0.222, "next_valleys": [{"band": "conduction", "at": "L", "from_the_edge_when_undoped_eV": 0.216, "change_eV": null}, {"band": "conduction", "at": "Γ", "from_the_edge_when_undoped_eV": 0.705, "change_eV": null}], "impurity_bands_in_the_gap": [{"spin": "majority", "mean_eV": 1.17, "range_eV": [0.73, 1.29], "filled_percent": 94, "on_the_dopant_percent": 20, "on_its_neighbours_percent": 51, "can_hold_electrons": 1}, {"spin": "minority", "mean_eV": 1.51, "range_eV": [1.07, 1.64], "filled_percent": 6, "on_the_dopant_percent": 20, "on_its_neighbours_percent": 47, "can_hold_electrons": 1}], "energies_looked_at_eV": [-1.1, 3.3], "notes": ["The cell's own gap is negative, as its filled and empty bands overlap."]}}, "run_times": ["PBEsol relaxation of a doped cell in VASP, 6 runs (64 atoms): 166 to 597 s each on 8 vCPUs (AMD EPYC, Intel Xeon).", "r²SCAN relaxation of a doped cell in VASP, 2 runs (64 atoms): 500 to 1,821 s each on 32 vCPUs (AMD EPYC, Intel Xeon).", "r²SCAN relaxation of a doped cell in VASP, 2 runs (32 atoms): 262 to 305 s each on 16 vCPUs (AMD EPYC).", "r²SCAN bands of the doped cell in VASP, 2 runs (32 atoms): 437 to 738 s each on 32 vCPUs (AMD EPYC, Intel Xeon).", "r²SCAN stress of the doped cell in VASP (32 atoms): 1,284 s on 16 vCPUs (AMD EPYC).", "r²SCAN stress of the undoped cell in VASP (32 atoms): 386 s on 16 vCPUs (AMD EPYC).", "r²SCAN bands of the undoped cell in VASP (32 atoms): 298 s on 32 vCPUs (AMD EPYC).", "TASK bands of the doped cell in VASP (32 atoms): 508 s on 32 vCPUs (AMD EPYC).", "TASK bands of the undoped cell in VASP (32 atoms): 465 s on 32 vCPUs (Intel Xeon).", "LAK bands of the doped cell in VASP (32 atoms): 330 s on 32 vCPUs (Intel Xeon).", "LAK bands of the undoped cell in VASP (32 atoms): 587 s on 32 vCPUs (Intel Xeon).", "HSE06 bands of the doped cell in VASP (32 atoms): 1,608 s on 32 vCPUs (Intel Xeon).", "HSE06 bands of the undoped cell in VASP (32 atoms): 437 s on 32 vCPUs (AMD EPYC).", "HSE06 bands of the undoped cell with carriers in a uniform background in VASP (32 atoms): 786 s on 32 vCPUs (AMD EPYC)."]}